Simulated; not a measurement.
{"formula": "SrZnSi2", "space_group": "Cmcm", "property": "electric field gradients and quadrupole couplings", "method": {"name": "r²SCAN", "program": "dft", "known_error": "In our tests on 74 crystals, 83 quadrupole couplings of various elements lay typically 10% from the measured ones, and within 25% four times in five, though small ones can be far off."}, "notes": ["The gradients are for atoms at rest. Vzz is the tensor's principal value of largest size. A coupling is the size of eQVzz/h, for the isotope's tabulated quadrupole moment Q (Stone, IAEA, INDC(NDS)-0833, 2021). A site's number counts its element's sites in the structure's order."], "caution": "Some of these results are doubtful; see the notes after them.", "structure": {"cell": {"a": 4.567, "b": 17.519, "c": 4.114}, "sites": [["Sr", "4c", 0, 0.1029, 0.25], ["Zn", "4c", 0, 0.3258, 0.25], ["Si", "4c", 0, 0.4649, 0.25], ["Si", "4c", 0, 0.7527, 0.25]], "relaxed_in": "r²SCAN", "starting_structure": "a calculated one from the Alexandria database"}, "values": {"sites": {"Sr": {"Vzz_1e21_V_per_m2": -1.86, "asymmetry": 0.33, "isotope": "87Sr", "quadrupole_coupling_size_MHz": 13.7, "highest_NQR_line_MHz": 2.26}, "Zn": {"Vzz_1e21_V_per_m2": 2.14, "asymmetry": 0.7, "Vzz_axis": "along a", "isotope": "67Zn", "quadrupole_coupling_size_MHz": 6.3, "highest_NQR_line_MHz": 1.75}, "Si1": {"Vzz_1e21_V_per_m2": 2.91, "asymmetry": 0.56}, "Si2": {"Vzz_1e21_V_per_m2": -5.07, "asymmetry": 0.76}}}, "ground_state": {"method": "r²SCAN", "program": "dft", "energy_above_hull_meV_per_atom": 69, "magnetic_order": "none"}, "notes_on_the_results": {"notes": ["At Sr, Si1 and Si2, a coarser mesh of k-points may change the gradient by up to a quarter, or by 0.04 × 10²¹ V/m² where it is small."]}, "run_times": {"this_property": ["r²SCAN single point with electric field gradients, 2 runs (8 atoms): 12 s (1,152 k-points) and 14 s (2,376 k-points) on 16 vCPUs (AMD EPYC)."]}}